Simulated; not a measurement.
{"formula": "Ir2In9", "space_group": "P2_1/c", "property": "electric field gradients and quadrupole couplings", "method": {"name": "r²SCAN", "program": "dft", "known_error": "These runs use's own PAW data, which differ from the ground state's."}, "notes": ["The gradients are for atoms at rest. Vzz is the tensor's principal value of largest size. A coupling is the size of eQVzz/h, for the isotope's tabulated quadrupole moment Q (Stone, IAEA, INDC(NDS)-0833, 2021). A site's number counts its element's sites in the structure's order.", "Spin–orbit coupling is left out, which can move the gradients at and beside Ir and In. In our tests it moved some heavy elements' by next to nothing, and Bi's in Bi₂Se₃ by over half."], "caution": "Some of these results are doubtful; see the notes after them.", "values": {"sites": {"Ir": {"Vzz_1e21_V_per_m2": 4.52, "asymmetry": 0.56, "Vzz_axis": "at 59° to its shortest bond (to In)", "isotope": "191Ir", "quadrupole_coupling_size_MHz": 89.1, "highest_NQR_line_MHz": 46.8}, "In1": {"Vzz_1e21_V_per_m2": -28.9, "asymmetry": 0.14, "isotope": "115In", "quadrupole_coupling_size_MHz": 540, "highest_NQR_line_MHz": 89.9}, "In2": {"Vzz_1e21_V_per_m2": 18.4, "asymmetry": 0.83, "isotope": "115In", "quadrupole_coupling_size_MHz": 344, "highest_NQR_line_MHz": 54.0}, "In3": {"Vzz_1e21_V_per_m2": -15.4, "asymmetry": 0.56, "isotope": "115In", "quadrupole_coupling_size_MHz": 287, "highest_NQR_line_MHz": 46.6}, "In4": {"Vzz_1e21_V_per_m2": 9.61, "asymmetry": 0.56, "isotope": "115In", "quadrupole_coupling_size_MHz": 179, "highest_NQR_line_MHz": 29.1}, "In5": {"Vzz_1e21_V_per_m2": -18.0, "asymmetry": 0.72, "isotope": "115In", "quadrupole_coupling_size_MHz": 336, "highest_NQR_line_MHz": 53.5}}}, "structure": {"cell": {"a": 7.029, "b": 7.041, "c": 9.765, "beta": 93.33}, "sites": [["Ir", "4e", 0.2614, 0.1233, 0.8335], ["In", "2a", 0, 0, 0], ["In", "4e", 0.0932, 0.7121, 0.2294], ["In", "4e", 0.2079, 0.1121, 0.546], ["In", "4e", 0.3942, 0.6951, 0.497], ["In", "4e", 0.4051, 0.0237, 0.2701]], "relaxed_in": "r²SCAN", "starting_structure": "a guess, made by putting other elements into another crystal's structure, and relaxing or resizing it with learned potentials"}, "ground_state": {"method": "r²SCAN", "program": "dft", "energy_above_hull_meV_per_atom": 0, "magnetic_order": "none"}, "notes_on_the_results": {"notes": ["By Löwdin's projections in the DFT code, Ir's d orbitals hold 8.21 electrons, and dxy + dx²−y² − (dxz + dyz)/2 − dz² is +0.02, with z along the axis of Vzz. These counts move charge from anions to cations, so they compare only between sites with like neighbours, and to about 0.03 electron. A positive imbalance makes Vzz more positive, but uneven p orbitals, which aren't counted, often outweigh it.", "The gradient at Ir is less sure than the known error says.", "At In1, In2, In3, In4 and In5, a coarser mesh of k-points may change the gradient by up to a quarter, or by 0.04 × 10²¹ V/m² where it is small.", "Where the asymmetry is near 1, Vzz's sign and axis say little."]}, "run_times": {"this_property": ["r²SCAN single point with electric field gradients (22 atoms, 420 k-points): 32 s on 16 vCPUs (Intel Xeon).", "r²SCAN single point with electric field gradients on a coarser k-mesh as a check (22 atoms, 200 k-points): 89 s on 4 vCPUs (Intel Xeon).", "r²SCAN single point (22 atoms, 200 k-points): 89 s on 16 vCPUs (Intel Xeon).", "Together these used 38 vCPU-minutes."]}}